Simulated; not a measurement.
{"material": "amorphous As₄₂Ge₂₂Se₃₆", "family": "selector and phase-change alloys", "design": {"base": "As", "second": "Ge", "second_percent": 22, "third": "Se", "third_percent": 36, "fourth": null, "fourth_percent": 0}, "nominal_atomic_percent": {"As": 42.0, "Ge": 22.0, "Se": 36.0}, "method": "A learned potential (a NEP) cooled 6 melts of about 100 atoms (starting temperature 1200 K) at 0.7 K/ps, under 0.3 GPa, and another, PET-MAD, annealed them. r²SCAN+rVV10 then relaxed each glass's atoms and volume at 0 K. The melts were cooled under a load, which was chosen to bring six trial glasses near their measured densities. So fast a quench leaves more disorder than a real glass has, and the composition may really crystallise or unmix. VASP then calculated the cells in r²SCAN+rVV10 at one k-point, without spin. A cell counts as relaxed if no force is over 0.15 eV/Å. A learned potential proposes how the ions follow a strain or a field, and directions in which it slides are pinned. That can leave one cell's modulus a fifth too high. The moduli are Voigt's averages, an upper bound. Neighbours are counted within 0.4 Å of the sum of their covalent radii but not across four-membered rings, and their means are over the atoms. The mean bond length averages each kind of bond's median. The formation energy is from the elements' crystals and molecules, whose runs had their own cutoff and k-meshes, with no correction. The electrons' responses are plain r²SCAN's. The spectrum is of independent electrons on a finer mesh, with the empty bands raised by HSE06's shift. Tauc's line is fitted where α is 100,000 to 400,000 per cm. The index is at 1550 nm, from that spectrum alone. The index leaves out the defects' absorption, below the Tauc gap or under 0.25 eV in r²SCAN. A nearly gapless cell's index can be a fifth from the others'.", "check_against_measurements": {"summary": "Against measurements on chalcogenide films and glasses, this method's mean error, and its root-mean-square error in a change, were: density 3% low and 4% (32 cases, and 1 with no value); Young's modulus 14% low and 20% (32 cases); index 7% high and 11% (18 cases); dielectric constant κ 4% high and 24% (8 cases, and 2 with no value); Tauc gap 22% low and 29% (27 cases). Over amorphous materials of all sorts, they were 1% high and 2% for 50 bond lengths, and 1% high and 13% for 53 coordination numbers. Between like materials the Tauc gap did no better than predicting no change. There were too few cases to judge dielectric constant κ. No formation energy or thermal conductivity was compared.", "properties": {"density": {"bar": "met", "least_change_taken_as_resolved": "10%"}, "Young's modulus": {"bar": "missed, with an error in a change of 20%, against a bar of 13% and 44% for predicting no change", "least_change_taken_as_resolved": "22%"}, "refractive index": {"bar": "missed, with an error in a change of 11%, against a bar of 3.5% and 22% for predicting no change", "least_change_taken_as_resolved": "13%"}, "mean bond length": {"bar": "missed, with an error in a change of 2.7% among films, against a bar of 2% and 22% for predicting no change", "least_change_taken_as_resolved": "4%"}, "mean coordination number": {"bar": "missed, with an error in a change of 13% (15% among films), against a bar of 10% and 69% for predicting no change", "least_change_taken_as_resolved": "17%"}}, "failed": {"Tauc gap, between like materials": "an error in a change of 29%, against a bar of 9% and 24% for predicting no change"}}, "remarks": ["Tauc's line is fitted to the cells' mean r²SCAN spectrum of independent electrons, raised by that much, where α is 100,000 to 400,000 cm⁻¹."], "density_g_per_cm3": {"mean": 4.621, "standard_error": 0.026, "cells": 6}, "youngs_modulus_gpa": {"mean": 25.671, "standard_error": 0.648, "cells": 6}, "refractive_index": {"mean": 3.355, "standard_error": 0.059, "cells": 4}, "static_dielectric_constant": {"mean": 13.466, "standard_error": 0.496, "cells": 4}, "tauc_gap_ev": {"mean": 1.043, "standard_error": 0.05, "cells": 4}, "mean_coordination": {"mean": 2.863, "standard_error": 0.006, "cells": 6}, "mean_bond_length_angstrom": {"mean": 2.445, "standard_error": 0.002, "cells": 6}, "formation_energy_ev_per_atom": {"mean": -0.041, "standard_error": 0.002, "cells": 6}, "reuss_lower_bound_on_youngs_modulus_gpa": 23.342, "neighbours": {"As": {"As": {"number": 1.802, "median_distance_angstrom": 2.498}, "Ge": {"number": 0.698, "median_distance_angstrom": 2.479}, "Se": {"number": 0.52, "median_distance_angstrom": 2.42}}, "Ge": {"As": {"number": 1.333, "median_distance_angstrom": 2.479}, "Ge": {"number": 0.242, "median_distance_angstrom": 2.499}, "Se": {"number": 2.333, "median_distance_angstrom": 2.395}}, "Se": {"As": {"number": 0.606, "median_distance_angstrom": 2.42}, "Ge": {"number": 1.426, "median_distance_angstrom": 2.395}}}, "spectrum": {"note": "Near and below the gap it includes the defect states that so fast a quench leaves.", "photon_energy_ev": [0.5, 1.0, 1.5, 2.0, 2.5, 3.0, 3.5, 4.0], "epsilon_2": [0.018, 1.476, 2.45, 5.216, 7.663, 9.308, 10.556, 11.239]}, "notes_on_the_results": {"remarks": ["HSE06's highest filled and lowest empty levels at Γ, which may be a defect's, lie 0.85, 0.95, 0.99, 0.97 eV apart in the cells. It puts the six levels on each side of the gap 0.40 eV further apart, on average, than r²SCAN does.", "The cells' own indices are 3.397, 3.204, 3.485, 3.326, and those cells' mean density is 4.646 g/cm³."]}, "run_times": ["melt and quench on a learned NEP in LAMMPS, and an anneal on PET-MAD-S 1.6, 6 runs (100 atoms): 776 to 1,166 s each on 4 vCPUs (AMD EPYC, Intel Xeon).", "r²SCAN+rVV10 relaxation in VASP, 6 runs (100 atoms): 455 to 1,292 s each on 16 vCPUs (AMD EPYC).", "r²SCAN response to a field in VASP, 4 runs (100 atoms): 2,338 to 3,062 s each on 16 vCPUs (AMD EPYC).", "r²SCAN+rVV10 force constants in VASP, 4 runs (100 atoms): 363 to 616 s each on 16 vCPUs (AMD EPYC, Intel Xeon).", "r²SCAN+rVV10 elastic constants in VASP, 6 runs (100 atoms): 990 to 4,188 s each on 16 vCPUs (AMD EPYC).", "HSE06 levels in VASP, 4 runs (100 atoms): 161 to 226 s each on 16 vCPUs (AMD EPYC, Intel Xeon).", "r²SCAN optical spectrum in VASP, 4 runs (100 atoms): 427 to 1,374 s each on 16 vCPUs (AMD EPYC, Intel Xeon)."]}